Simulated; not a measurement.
{"formula": "Y5As3", "space_group": "P6_3/mcm", "property": "electric field gradients and quadrupole couplings", "method": {"name": "r²SCAN", "program": "dft", "known_error": "In our tests on 74 crystals, none a known magnet or with a U, 83 quadrupole couplings lay typically 10% from the measured ones, but small ones can be far off, and in four salts with nearly degenerate d orbitals Fe's Mössbauer splittings were mostly 1.6 to 3 times too large."}, "notes": ["The gradients are for atoms at rest. Vzz is the tensor's principal value of largest size. A coupling is the size of eQVzz/h, for the isotope's tabulated quadrupole moment Q (Stone, IAEA, INDC(NDS)-0833, 2021). A site's number counts its element's sites in the structure's order.", "The gradients are those of the magnetic state, whose order, uneven filling of the orbitals or slight distortion can give a site a gradient or an asymmetry that the structure's symmetry forbids. Where it makes a site's atoms differ, the largest is given. An NQR line leaves out the hyperfine field of that order, which would split it."], "caution": "Some of these results are doubtful; see the notes after them.", "values": {"sites": {"Y1": {"Vzz_1e21_V_per_m2": 5.93, "asymmetry": 0.0}, "Y2": {"Vzz_1e21_V_per_m2": -6.49, "asymmetry": 0.71}, "As": {"Vzz_1e21_V_per_m2": 4.04, "asymmetry": 0.12, "Vzz_axis": "along c", "isotope": "75As", "quadrupole_coupling_size_MHz": 30.4, "highest_NQR_line_MHz": 15.2}}}, "structure": {"cell": {"a": 8.51, "c": 6.111}, "sites": [["Y", "4d", "1/3", "2/3", 0], ["Y", "6g", 0.2512, 0, 0.25], ["As", "6g", 0.6152, 0, 0.25]], "relaxed_in": "r²SCAN", "starting_structure": "a calculated one from the Open Quantum Materials Database"}, "ground_state": {"method": "r²SCAN", "program": "dft", "energy_above_hull_meV_per_atom": 105, "magnetic_order": "antiferromagnetic", "kind_of_order_is_decided_in_this_method": false}, "notes_on_the_results": {"notes": ["By Löwdin's projections, As's p orbital along the axis of Vzz holds 1.30 electrons, and the two across it 1.32 each on average. These counts move charge from anions to cations, so they compare only between sites with like neighbours, and to about 0.03 electron. In our tests an imbalance of under 0.2 electron followed the gradient poorly.", "At Y1 and Y2, a coarser mesh of k-points may change the gradient by up to a quarter, or by 0.04 × 10²¹ V/m² where it is small.", "The remaining notes are on the crystal's structure and ground state.", "Another structure of this formula, one built by analogy with a form of Y₅Sb₃, in space group Pnma, lies 6 meV per atom below the crystal.", "The magnetic order is undecided, since the lowest states are too close to rank with confidence. DFT often gives a metal weak moments that the real one lacks, so this one's may not be real."]}, "run_times": {"this_property": ["r²SCAN single point with electric field gradients, 2 runs (16 atoms, spin-polarised): 85 s (288 k-points) and 4.7 min (704 k-points) on 16 vCPUs (Intel Xeon).", "r²SCAN single point (16 atoms, 288 k-points, spin-polarised): 2.1 min on 16 vCPUs (Intel Xeon).", "Together these used 2.2 vCPU-hours."]}}